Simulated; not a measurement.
{"formula": "TbPtP", "space_group": "P-6m2", "property": "plasma frequency and Fermi velocity", "method": {"name": "r²SCAN", "program": "Our DFT code and BoltzTraP2 26.3.1", "known_error": "In our tests on 28 metals, its plasma frequencies missed the measured ones by 13% in the median and were mostly too high, most of all in the magnets Fe and FeSn, at 1.7 and 2.6 times the measured."}, "notes": ["BoltzTraP2 interpolated the bands from 270 irreducible k-points. The sums over the Fermi surface are at 300 K, without spin–orbit coupling. The plasma frequency is Drude's, unscreened. All electrons are taken to have one mean free path λ, which isn't calculated. Correlations that make electrons heavier are left out.", "The remaining notes are on the crystal's structure and ground state.", "Tb is calculated as trivalent, with its 4f electrons held in the core, so their moment and levels are left out. Its PAW file is pslibrary's, regenerated with an added f projector that was set by agreement with VASP.", "The ground state's values with spin–orbit coupling are our DFT code's without it, plus the changes that VASP finds in r²SCAN, since our DFT code can't add it with our PAW files that hold 4f electrons in the core."], "caution": "The crystal's structure or ground state is in some doubt; see the notes after the results.", "values": {"plasma_frequency_eV": 4.18, "rms_fermi_velocity_1e5_m_per_s": 5.84, "resistivity_times_mean_free_path_1e-16_ohm_m2": 18.0, "lowest_plasma_frequency_eV": 4.13, "highest_plasma_frequency_eV": 4.21, "resistivity_times_mean_free_path_along_best_axis_1e-16_ohm_m2": 15.6, "resistivity_times_mean_free_path_along_worst_axis_1e-16_ohm_m2": 19.5}, "structure": {"cell": {"a": 4.109, "c": 3.914}, "sites": [["Tb", "1a", 0, 0, 0], ["Pt", "1d", "1/3", "2/3", 0.5], ["P", "1f", "2/3", "1/3", 0.5]], "relaxed_in": "r²SCAN", "starting_structure": "a calculated one from the Materials Project"}, "ground_state": {"method": "r²SCAN", "program": "our DFT code", "energy_above_hull_meV_per_atom": 0, "magnetic_order_without_4f_moments": "none"}, "notes_on_the_results": {"notes": ["The plasma frequency is 4.21 eV in the ab plane and 4.13 along c, with a root mean square of 4.18. On their own k-mesh, these sums have 0.37 states per eV and atom at the Fermi level.", "The resistivity times λ is 19.5 × 10⁻¹⁶ Ω m² in the ab plane and 15.6 along c, with a harmonic mean of 18.0.", "The remaining notes are on the crystal's structure and ground state.", "Only estimates put some other structures of this formula higher, so one may still be lower. They rest on stored DFT results in VASP's r²SCAN, shifted by a fit to the scale of our DFT code's r²SCAN. Only the shift depends on structures that a learned potential relaxed."]}, "run_times": {"this_property": ["Our DFT code, r²SCAN single point with band energies, 3 runs (3 atoms, 10×10×10 k-mesh): from 10 s (bands at 112 k-points) to 12 s (bands at 320 k-points) on 4 vCPUs (AMD EPYC), summing to 33 s.", "BoltzTraP2, band interpolation and Boltzmann transport, 2 runs (3 atoms, 3 bands): 7 s (112 irreducible k-points) and 8 s (270 irreducible k-points) on 4 vCPUs (Intel Xeon).", "Together these used 3.2 vCPU-minutes."]}}